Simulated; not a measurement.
{"formula": "CaCo4Sn6", "space_group": "I-42m", "property": "optical response and colour of a metal", "method": {"name": "r²SCAN", "program": "dft", "known_error": "In our tests on 21 metals, its reflectance near 633 nm missed the measured one by 4 percentage points in the median, but by 19 to 28 in copper, TiN and AuAl₂, and in an earlier test by 38 in VN."}, "notes": ["The spectrum is that of independent particles, without local fields or spin–orbit coupling. The free electrons' damping isn't calculated, but taken as 0.1 eV. The transitions between bands are smeared by 0.1 eV, and their lifetimes, which would smooth peaks and dips, are left out.", "A reflectance is a flat surface's at normal incidence, and the colour is that of its mirror reflection in daylight. They and ε are means over polarisations. The film is free-standing and has that mean ε, and the sunlight is AM1.5G. The sphere is far smaller than the wavelength, and a value for a range is a mean over photon energy.", "The lowest plasmon is taken as the first energy at which ε₁ rises through zero with an ε₂ under 2, or under 5 if that zero is sharp. The strongest peak of energy loss can lie far higher. Over 8 eV ε₁ often grazes zero, so the plasmon can be many eV wide, and another zero could have counted. Its energy hasn't been tested against measurement.", "The remaining notes are on the crystal's structure and ground state.", "r²SCAN puts the magnetic metals Cr, Fe and Co too low in energy beside many of their compounds, so one that has been made can seem unstable, most of all where that element is among its competing phases. r²SCAN puts grey tin, the reference for Sn, about 0.1 eV per atom too far below white tin, the metal (against the real difference in Mehl et al., arXiv:2010.07168). So a metal's formation energy can be about 0.1 eV too high for each Sn atom, as our fit to measured intermetallics also finds, with a wide scatter. That changes its energy above the hull only where elemental Sn is a competing phase."], "values": {"unscreened_plasma_energy_of_free_electrons_eV": 2.5, "least_unscreened_plasma_energy_over_polarisations_eV": 1.97, "polarisation_of_plasmon_and_onset": "across c", "lowest_plasmon_eV": 14.89, "interband_onset_eV": null, "reflectance_percent": {"450 nm": 50, "550 nm": 51, "633 nm": 51, "650 nm": 51}, "permittivity_at_633_nm": {"ε1": 15, "ε2": 23}, "interband_ε2": {"0.5 eV": 24, "0.75 eV": 6.9, "1 eV": 10, "1.25 eV": 17, "1.5 eV": 19, "2 eV": 23, "3 eV": 20, "5 eV": 10}, "colour_CIELAB": {"L*": 77, "a*": -1, "b*": 1, "C*": 1}, "sunlight_absorbed_by_an_opaque_piece_percent": 51, "daylight_through_a_10_nm_film_percent": 19, "width_of_hyperbolic_range_eV": 0.0, "absorption_of_a_small_sphere_in_water_um2_per_um3": {"400 to 700 nm": 9.2, "700 to 1350 nm": 3.0}, "mean_interband_ε2_from_800_to_2500_nm": 14}, "structure": {"cell": {"a": 6.678, "c": 9.294}, "sites": [["Ca", "2a", 0, 0, 0], ["Co", "8i", 0.1698, 0.1698, 0.4231], ["Sn", "4c", 0, 0.5, 0], ["Sn", "8i", 0.1754, 0.1754, 0.7056]], "relaxed_in": "r²SCAN", "starting_structure": "a calculated one from the Open Quantum Materials Database"}, "ground_state": {"method": "r²SCAN", "program": "dft", "energy_above_hull_meV_per_atom": 42, "magnetic_order": "none"}, "notes_on_the_results": {"notes": ["The free electrons' plasma energy is 2.50 eV (2.7 across c and 2.0 along c). The plasmon is given for light polarised across c, where the crystal conducts best. That polarisation's ε₁ first rises through zero at 0.68 eV, but with an ε₂ of 11 that is too damped to count as a plasmon. The lowest zero that is sharp, or has little loss, is the plasmon at 14.89 eV.", "Up to 8 eV, the mean ε₂ of the transitions between bands has a local peak of 23 at 2.1 eV. For light polarised across c, the ε₂ of the transitions between bands is already over 1 at 0.3 eV, the lowest energy that is looked at, so no onset is given. A clear window, in which it stays under 1 just above the plasmon, is looked for only where the plasmon lies under 5 eV.", "At 633 nm, depending on the polarisation, it reflects 52% across c and 47% along c, a contrast of 5 points.", "Between 0.5 and 5 eV, a small sphere of it in water absorbs with its most prominent peak at 0.68 eV, where its cross-section for each volume is 5.5 μm² per μm³ and ε is 0.04 + 11i for the polarisation that absorbs most. By 5 eV that cross-section has risen further, to 52. The sphere's plasmon needs ε₁ near −3.5 and a small ε₂.", "From 0.3 eV, the lowest energy that is looked at, to 0.50 eV, ε₁ is negative for one polarisation and positive for another. But to count as hyperbolic it has to be larger in size than ε₂ in both, and no such range is 0.05 eV wide. Within that stretch it comes nearest at 0.32 eV, where ε is −52 + 62i across c and 18 + 44i along c."]}, "run_times": {"this_property": ["r²SCAN single point with independent-particle optics (11 atoms, 7×7×7 k-mesh, 169 bands, k·p interpolation between the k-points): 2.4 min on 4 vCPUs (AMD EPYC)."]}}